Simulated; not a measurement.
{"formula": "SrAg3Ni4O12", "space_group": "Im-3", "property": "a calculation that gave no result", "of": {"calculation": "magnetocrystalline anisotropy", "settings": {"functional": "r2SCAN", "self-consistent": false}}, "method": {"name": "magnetocrystalline anisotropy, for the crystal as relaxed in r²SCAN+U (U = 2.4 eV on Ni)", "program": "dft"}, "notes": ["The remaining notes are on the crystal's structure and ground state.", "r²SCAN+U can choose the wrong magnetic order, or give one to a crystal that really has none."], "caution": "The crystal's structure or ground state is in some doubt; see the notes after the results.", "structure": {"cell": {"a": 7.407}, "sites": [["Ag", "6b", 0, 0.5, 0.5], ["Sr", "2a", 0, 0, 0], ["Ni", "8c", 0.25, 0.25, 0.25], ["O", "24g", 0, 0.1856, 0.3025]], "relaxed_in": "r²SCAN+U (U = 2.4 eV on Ni)", "starting_structure": "a calculated one from the Open Quantum Materials Database"}, "ground_state": {"method": "r²SCAN+U", "program": "dft", "energy_above_hull_meV_per_atom": 54, "magnetic_order": "ferromagnetic"}, "notes_on_the_results": {"notes": ["No orbital moments are given, since the spins' response to spin–orbit coupling could not be solved. By its cubic symmetry the crystal has no anisotropy of second order.", "The remaining notes are on the crystal's structure and ground state.", "The crystal comes out as a metal with its U, which suits insulators: a U favours moments, and an order of charges or orbitals that would open a gap can be missed."]}, "run_times": {"this_calculation": ["r²SCAN single point with force-theorem magnetic anisotropy, stopped by an error (20 atoms, 6×6×6 k-mesh, spin-polarised): 18 s on 16 vCPUs (AMD EPYC)."]}}